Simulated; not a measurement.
{"formula": "EuY2Te4", "space_group": "P2/m", "property": "band gap", "method": {"name": "HSE06, without phonons or spin–orbit coupling", "program": "our DFT code", "known_error": "In our tests on three rock-salt chalcogenides of divalent europium, HSE06's gap was 1 to 1.5 eV narrower than the measured one, and we have no test on its other compounds."}, "notes": ["With divalent europium this gap depends on the code: VASP's is usually about 0.3 eV narrower than our DFT code's.", "Spin–orbit coupling, which is left out, may narrow this gap.", "In our tests on 257 tellurides, it took 0.2 eV off the gap in the median, and up to 0.6.", "HSE06 with spin–orbit coupling isn't set up here for magnets.", "The remaining notes are on the crystal's structure and ground state.", "r²SCAN can make the volume of a compound of divalent Eu 5% too small."], "caution": "The crystal's structure or ground state is in some doubt; see the notes after the results.", "values": {"band_gap_eV": 0.83, "gap_type": "direct", "valence_top_at": "Γ", "conduction_bottom_at": "Γ", "least_direct_gap_eV": 0.83, "band_gap_with_spin_orbit_eV": null}, "structure": {"cell": {"a": 7.529, "b": 4.408, "c": 7.816, "beta": 108.11}, "sites": [["Eu", "1a", 0, 0, 0], ["Y", "1f", 0, 0.5, 0.5], ["Y", "1g", 0.5, 0, 0.5], ["Te", "2m", 0.2471, 0, 0.7346], ["Te", "2n", 0.2621, 0.5, 0.2593]], "relaxed_in": "r²SCAN+rVV10", "starting_structure": "a calculated one, made by putting other elements into a structure from the Materials Project or the Crystallography Open Database and relaxing it with the learned potential PET-OMat"}, "ground_state": {"method": "r²SCAN+rVV10", "program": "our DFT code", "energy_above_hull_meV_per_atom": 10, "band_gap_eV": 0.0, "band_gap_with_spin_orbit_eV": 0.0, "magnetic_order": "ferromagnetic", "kind_of_order_is_decided_in_this_method": false}, "notes_on_the_results": {"notes": ["Both edges belong to the majority spin.", "The structure was relaxed as a metal's, since r²SCAN+rVV10 leaves it no gap.", "The remaining notes are on the crystal's structure and ground state.", "Another structure of this formula, one built by analogy with a form of BaY₂Te₄, in space group Pnma, lies 6 meV per atom below the crystal.", "The magnetic order is undecided, since the lowest states are too close to rank with confidence.", "r²SCAN puts europium's filled 4f states too high, which often closes a gap, and then makes its magnetic order unreliable. In that functional the crystal's electrons nearly fill whole bands, so the real one may well be a semiconductor.", "Spin–orbit coupling takes the ground state's density of states at the Fermi level from 0.16 to 0.61 per eV per atom. So large a change may come from a sharp peak, and is then unreliable.", "r²SCAN+rVV10 can choose the wrong magnetic order in a metal."]}, "run_times": {"this_property": ["Our DFT code, HSE06 single point with band energies, 3 runs (7 atoms, 54 k-points, spin-polarised): from 40 s to 63 s (both of those: bands at 11 k-points) on 16 vCPUs (Intel Xeon), summing to 2.5 min.", "Our DFT code, PBEsol+U single point, 2 runs (7 atoms, 12 k-points, spin-polarised): 8 to 9 s each on 4 vCPUs (Intel Xeon).", "Our DFT code, PBEsol+U search for the lowest filling of the orbitals (7 atoms, 12 k-points, spin-polarised, light settings): 22 s on 4 vCPUs (Intel Xeon).", "Together these used 42 vCPU-minutes."]}}